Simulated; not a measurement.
{"formula": "Ta2MoRh", "space_group": "Fm-3m", "property": "electron–phonon coupling and superconductivity", "method": {"name": "Harmonic phonons and their coupling to the electrons by linear response in r²SCAN, without spin–orbit coupling, and then the isotropic Eliashberg equations, with an assumed μ* of 0.13, the conventional value (arXiv:cond-mat/9604124), which we take at the phonons' root mean square energy", "program": "dft", "known_error": "In our tests on 39 superconductors it gave 0.3 to 5.5 times the measured transition temperature, and typically 1.3 times, on 20 its λ was typically 1.5 times the value inferred from experiment, and a few metals that hardly superconduct, or don't, got transitions of up to 12 K."}, "notes": ["The mesh of phonons stands for a supercell 14 Å wide. The electrons' smearing of 0.4 eV, with which the phonons were calculated, can hide a weak charge-density wave. For the sums over the Fermi surface, the phonons and their coupling were interpolated onto a much denser mesh.", "Spin–orbit coupling is left out, which may matter with Ta.", "Our own script gets the gap at 0 K, which is Δ and not 2Δ, from the isotropic transition by Mitrović's fit, the coherence length from that gap, and the penetration depth from λ and the plasma energy, as means over directions for a crystal without defects."], "values": {"electron_phonon_coupling_lambda": 0.76, "lambda_by_the_element_that_moves": {"Ta": 0.42, "Mo": 0.07, "Rh": 0.26}, "three_lowest_branches_share_of_lambda_percent": 44, "most_strongly_coupled_share_of_the_zone_that_gives_half_of_lambda_percent": 44, "superconducting_temperature_K": 5.3, "superconducting_temperature_at_other_mu_star_K": {"0.10": 7.0, "0.16": 3.9}, "superconducting_temperature_anisotropic_K": 6.1, "superconducting_temperature_by_mcmillans_formula_K": 5.6, "superconducting_temperature_by_allen_and_dynes_formula_K": 5.8, "superconducting_gap_meV": 0.84, "gap_spread_percent": 63, "london_penetration_depth_nm": 49, "coherence_length_nm": 66, "sommerfeld_coefficient_with_phonon_enhancement_mJ_per_K2_per_mol_of_formula_units": 13, "states_of_both_spins_at_fermi_level_per_eV_per_atom": 0.82, "plasma_energy_eV": 5.3, "root_mean_square_fermi_speed_1e6_m_per_s": 0.46, "coupling_weighted_logarithmic_mean_phonon_energy_meV": 15, "coupling_weighted_root_mean_square_phonon_energy_meV": 16, "lambda_times_mean_square_phonon_energy_meV2": 200, "phonon_energy_below_which_half_of_lambda_lies_meV": 14, "highest_phonon_energy_meV": 29}, "structure": {"cell": {"a": 6.376}, "sites": [["Ta", "8c", 0.25, 0.25, 0.25], ["Mo", "4a", 0, 0, 0], ["Rh", "4b", 0.5, 0.5, 0.5]], "relaxed_in": "r²SCAN", "starting_structure": "a calculated one from the Alexandria database"}, "ground_state": {"method": "r²SCAN", "program": "dft", "energy_above_hull_meV_per_atom": 57, "magnetic_order": "none"}, "notes_on_the_results": {"notes": ["The anisotropic transition temperature is from equations that let the gap vary over the Fermi surface, and follow the density of states away from the Fermi level. At a quarter of that temperature, the middle 90% of the states at the Fermi level have gaps of 0.63 to 1.20 meV, a spread of 63% of their mean.", "With an eighth of the points on the mesh for the Fermi surface, λ comes out within 1%, and the transition 0.1 K lower. The full mesh's density of states is within 3% of the converged one. The phonons' own mesh wasn't refined. The phonons were calculated directly at none of the wavevectors that would double the primitive cell, so an instability there could be missed."]}, "run_times": {"this_property": ["r²SCAN single point (4 atoms, 5×5×5 k-mesh): 6 s on 4 vCPUs (Intel Xeon).", "r²SCAN relaxation, 2 runs (4 atoms, 4 steps): 9 s (8×8×8 k-mesh) and 23 s (15×15×15 k-mesh) on 4 vCPUs (Intel Xeon).", "r²SCAN DFPT electron–phonon coupling with its ground state, Boltzmann resistivity and Eliashberg equations (4 atoms, 9×9×9 k-mesh, 3×3×3 q-mesh, 22×22×22 fine k- and q-mesh): 16 min on 16 vCPUs (Intel Xeon).", "Together these used 4.3 vCPU-hours."]}}